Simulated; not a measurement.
{"film": "CoSi", "face": "CoSi(100)", "precursor": "CoCp(CO)2", "co_reactants": ["SiCl4", "H2"], "abbreviations": {"CpH": "cyclopentadiene, C5H6", "Cp": "cyclopentadienyl, C5H5"}, "about": "A calculated cycle of thermal atomic layer deposition (ALD), in growth on one face of the film itself, so it says nothing of nucleation on another material. Its values are calculated, and use a measurement only where they say so. The precursor and the process may never have been tried, and volatility wasn't calculated. * marks an adsorbed species, (g) a gas and (s) a solid. Formulas show which atoms are joined, and no multiple bonds.", "caveat": "In rev-vdW-DF2's tests of this slab with Cl, CO and an adatom, a finer k-mesh than the energies' moved an energy of adsorption by up to 0.008 eV (0.5%), a wider cell (where the site was the same) by 0.005 eV (0.3%), and more held layers by 0.01 eV (0.7%), where the percentages are of those energies' mean size. The clean slab has no moment in rev-vdW-DF2, but r²SCAN+rVV10 has a magnetic state that is 20 meV an atom lower, which isn't used.", "series": ["Thermal ALD on CoSi(100) with SiCl4 and then H2, in which the metal's precursor changes", "Thermal ALD on CoSi(100) from CoCp(CO)2, in which the co-reactant changes", "Thermal ALD from CoCp(CO)2 and SiCl4 and then H2, in which the film or its face changes"], "conditions": "CoCp(CO)2 at 10 Pa for 2 s, then SiCl4 at 100 Pa for 10 s, then H2 at 100 Pa for 10 s, each followed by 5 s in vacuum.", "method": {"slab": "The slab was cut from the crystal at rev-vdW-DF2's lattice (a = 4.419 Å), and is 7.5 Å thick, with its lowest 50% of atoms held and Co and Si outermost. In rev-vdW-DF2 it had the lowest surface energy, by only 1 to 3%, of 29 endings of 6 low-index faces that aren't polar, each in its smallest cell, at chemical potentials midway between those of the film's equilibria with its two neighbouring solids.", "dft": "Plane-wave PAW DFT in our DFT code. Each adsorbed fragment and each step was calculated alone on a slab about 11 to 14 Å wide. Learned potentials proposed poses and paths, and rev-vdW-DF2 gave the structures and the adsorbates' harmonic vibrations. r²SCAN+rVV10, optB88-vdW and RPBE are single points on those. optB88-vdW is close kin to rev-vdW-DF2, so their agreement shows little. RPBE has no dispersion, and can leave a molecule unbound on those structures, which acts as a false barrier to its landing, so its kinetics means little for bulky precursors. r²SCAN+rVV10 would make this slab a magnet, so for states with a moment it ran without spin, and rev-vdW-DF2's change with spin was added. ", "network": "The steps were listed by rule: the loss of each ligand, the scissions of small fragments, chosen transfers of H and of ligands, and the ways to volatile products. A step outside that list may be faster. A metal complex or silane that any of our cycles doses is taken only in the pose in which it lands, even where a step makes it on the face. Some have a form that is lower by 0.2 to about 2 eV, so such a step can be far too slow. A larger ligand breaks down only by the one or two routes that a rough search with the learned potential PET-MAD found easiest, and takes H in one order. That choice matters: for one Ru precursor, adding other cycles' carbon fragments cut the growth 7 to 600 times, and the precursor's own deposition thousands of times.", "rates": "Harmonic transition-state theory, on the adsorbates' own modes less a saddle's lowest, with those under 50 cm⁻¹ raised to that, and ideal gases with their full entropy. There's no tunnelling, and equivalent paths count once. Diffusion and a molecule's landing in its adsorbed state are assumed to have no barrier. An atom joins or leaves a solid, with no barrier, as a bare adatom. On a flat face a lone one usually lies well above the solid, so the last ligand may leave more easily at a real step or island. A metal atom can also do so with one of the face's O, as at a kink, and in a further run with one halogen. Either can give etching, which may or may not be real. Where DFT's layers of a compound film's own elements, or of Al or Zn, gather into islands, atoms also pass straight between those and the solids, which can speed etching as well as growth, though a step's values are a lone adatom's. Other atoms first have to leave theirs.", "simulation": "Our own mean-field rate equations, with 15 sites a nm² and nothing fitted to measurements, ran from the clean face for up to 100 cycles. Residues can go on building up for thousands, so even a growth that isn't marked as still changing may later fall, or stop. By-products never return, one with a metal, Si or B but no C or H leaves no faster than its vapour pressure in that functional allows (where it isn't also a reactant, and the calculated solids and 100 Pa of O2 can make it up; RPBE's is often many powers of ten above the others', and can give false etching), and the face keeps its structure. In a cycle, residues stay on top and block the face, and a solid that their chemical potentials favour is only noted. The precursor was also run by itself, on the steps that all its cycles on this face share, and once more with its metal's carbides, nitrides, oxides and phosphides free to grow and one atomic layer of the film within reach. Any carbon of its own can also become graphite, with no barrier, in a third such run, and in no other. In those three its own O, and its N except on a nitride, are crowded as its other fragments are. No other solid has a surface of its own, so the model can miss the growth of an oxide that ends a real window. The cycles ended sooner only where they repeated exactly, or were very slow to integrate. Any others are marked as still changing if their deposit varied by over 5% plus 0.005 atoms a nm² in the last 30, unless they swing. A swing's mean can depend on the time steps. The metal and each calculated compound of the film's two elements can grow, with no barrier to nucleation or to mixing, though a bare metal atom reaches a compound only through its pure solid, and one atomic layer of the earlier film can react in each cycle, or in the whole of a reactant's run by itself. Many windows rest on that depth. Si or B that nothing takes up stays adsorbed, so its dose limits itself by assumption. Bare foreign adatoms that are under 1e-20 a site name no solid, unless the face also holds islands of them, or bare carbon chains.", "crowding": "A fragment's binding weakens as in DFT's layers of it, or of one with the same two or more atoms other than H, and steeply beyond the densest, which a small cell can make too sharp for a large ligand. Any other, and NH3, is raised by the layer's spreading pressure times its van der Waals footprint, and if it's volatile by at most its binding. Any attraction in DFT's layers is left out, unless single atoms gather into islands. A gas with a calculated vapour pressure counts as volatile above 1e-4 Pa, a sharp switch that can itself start or stop the growth. Only this cycle's own layers lend their curves, so another cycle on this face may crowd the same fragment differently. A molecule that may lie on top of the layer takes almost no room, so one that evaporates slowly can pile up past a layer. A metal complex's saddle is raised as its reactants are, and any other by the mean of its two sides. There are no hydrogen bonds between unlike species, so NH3 and H2O are hindered too much. In 5678 of our rev-vdW-DF2 calculations of a fragment or a saddle in a layer of another, made after this rule was chosen, the mean rise was 0.52 eV, and 0.80 eV by this rule, whose mean error was 0.50 eV (77% of the rises' mean size). 40% of those layers were of O, CO, Cl or F, and 75% on pure metals. A full layer can jam, since a step's products need their whole size in it, which can give a false lack of growth. Growth can be very sensitive to those sizes: making one residue 7% smaller cut one cycle's a hundredfold, and giving fragments that differ only in H their own sizes, in place of one, moved some onsets by over 200 K, in several functionals alike. The model also assumes that H crowds only H, that bare metal atoms crowd only each other, that a co-reactant's own O, N, halogen, Si, B, Al or Zn species crowd only each other (but for O beside a halide or oxide precursor), and that all the rest crowd each other. In DFT's layers those groups do crowd each other. The assumption stands in for a real layer's defects and for reactions on top of it, so the groups' amounts can add up to more than a real face holds. One further run has a single group. Where a layer was calculated in two cells, and its lone fragment binds more strongly in the wider one than in the narrower, that gain is left out, as is any smaller repulsion."}, "checks_against_measurements": ["This model missed our pass mark against published processes (70% of each outcome right, and temperatures within 50 K, better than guessing their median and 75% in order). So did an earlier version, whose cases guided its changes. It ran at its own doses, on flat faces, and is fitted to no case, but wasn't built blind to any. Growth counted, self-limited or not, at any temperature that the paper tried, unless one foreign solid stayed favoured. The figures are rev-vdW-DF2's. Its new cases are too few for a pass. Of 6 processes that grew the metal, it grew it in 3, but all of those are just old cases with one more dose. In 6 that grew an oxide or a nitride, it grew no metal, but nothing else either. For 7 precursors, its temperatures of decomposition were a mean 219 K from the published ones (42% of the absolute temperature; +162 K with its sign), or 120 K (23%; +40 K) if their carbon can become graphite, against 85 K for guessing their median. Many of the published ones are only upper bounds, and one is disputed. On the old cases, which are no test of the changes, it grew the metal in 19 of the 24 that did (RPBE in 4, and rev-vdW-DF2 in 2 if every adsorbate crowds every other), and wrongly in 3 of the 11 that didn't. It was off by 78 K (16%; +58 K) in 18 lowest reported temperatures of growth, against 47 K for guessing, and by 267 K (50%; +255 K) in 8 of decomposition, or 126 K (24%; +37 K) with graphite, against 86 K. Temperatures outside 50 to 650 °C count as those ends, and without graphite 9 of the 15 precursors didn't decompose below 650 °C. Most of the processes that grew the metal burn the ligands of Ru, Rh or Ir, and none confirms the model's growth from a chloride, or of a silicide or an aluminide.", "Against the tabulated enthalpies of 26 whole reactions of 12 precursors (halides, carbonyls and RuO₄), for each molecule of precursor, the mean absolute error was 1.57 eV (47% of the mean size) in rev-vdW-DF2, 1.59 (47%) in r²SCAN+rVV10, 1.94 (57%) in optB88-vdW and 1.76 (52%) in RPBE. Every one was too far uphill in every method, so the methods' spread doesn't show this error. VASP repeated three of them in all but RPBE, and was a further 0.05 to 0.36 eV uphill (2% to 13% of the error). In rev-vdW-DF2, 93 differences between them of over 0.3 eV (5.1 on average) were 15% off, and 95% had the right sign. So rev-vdW-DF2 missed our pass mark (0.5 eV and 15%). For 3 that burn two precursors' ligands, the mean absolute error was 5.53 eV (8.9% of the mean size) in rev-vdW-DF2, 4.46 (7.1%) in r²SCAN+rVV10, 5.67 (9.1%) in optB88-vdW and 4.88 (7.8%) in RPBE. So rev-vdW-DF2 missed our pass mark (the same).", "Against 15 barriers of small molecules on Ru, Rh, Ir and NiAl, derived from measurements (three are those of functionals that match molecular beams, one of them RPBE), the mean absolute error was 0.41 eV (46% of the mean size) in rev-vdW-DF2, 0.50 (55%) in r²SCAN+rVV10, 0.35 (39%) in optB88-vdW and 0.16 (18%) in RPBE. On average rev-vdW-DF2 put the 7 from the gas 0.56 eV (77%) too low, the 5 splittings on the surface 0.29 eV (31%) too low and the 3 recombinations 0.28 eV (22%) too high. In rev-vdW-DF2, 29 differences between them of over 0.2 eV (0.87 on average) were 58% off, and 86% had the right sign. So rev-vdW-DF2 missed our pass mark (0.2 eV and 25%, with differences under 50% off and 85% right in sign). RPBE met it. Trends between faces are barely tested. No measured case had a halogen, a precursor or a large ligand, or was on Mo or a silicide.", "Against 9 binding energies of H, O and small molecules on Ru, Rh and Ir, derived from measurements, the mean absolute error was 0.33 eV (29% of the mean size) in rev-vdW-DF2, 0.49 (43%) in r²SCAN+rVV10, 0.33 (29%) in optB88-vdW and 0.29 (25%) in RPBE. In rev-vdW-DF2, all of them were too strong. RPBE's error is mostly that of NH₃ and two alkanes, which it binds too weakly or not at all. In rev-vdW-DF2, 7 differences between them of over 0.2 eV (0.61 on average) were 25% off, and 100% had the right sign. So rev-vdW-DF2 missed our pass mark (0.2 eV and 25%, with differences under 50% off and 85% right in sign). Trends between faces are barely tested. No measured case had a halogen, a precursor or a large ligand, or was on Mo or a compound."], "this_network": {"fragments": 93, "steps": {"with a saddle": 124, "with no saddle on their lowest proposed path": 5, "with an estimated top": 3, "dropped, since a fragment of theirs falls apart by itself": 1}, "layers": 18}, "how_steps_are_given": "Each functional's list is the reaction energy and the barrier (electronic, in eV), and log10 of the rate constant per second at 200, 300 and 400 °C. All are for the bare face, and count from reactants that lie apart, so crowding changes them. A rate is the constant times each reactant's coverage, and a landing's is for one site at its dose's pressure. The bonds and the prefactor are rev-vdW-DF2's, and the prefactor goes with the electronic barrier at 300 °C. The lists of fastest steps rank only scissions, chosen transfers and desorption, and not additions or most other reverse steps, which may be faster.", "cycle": {"simulation": "rev-vdW-DF2's at 350 °C", "outcome": "self-limited growth, off the film's composition", "its last cycle's balance for each Co atom, to two figures, without traces but with side reactions, which an endless supply of gas can make huge": "CoCp(CO)2(g) + 0.64 SiCl4(g) + 2.2 H2(g) → 0.36 Co2Si(s) + 0.28 CoSi(s) + 0.7 CpH(g) + 0.13 C2H4(g) + 0.44 C2H2(g) + 2 CO(g) + 0.29 CH4(g) + 2.5 HCl(g)", "route": "One closed route along that cycle's net flows, for one unit of Co2Si. Others run beside it, so its net reaction needn't be the balance.", "net": {"reaction": "2 CoCp(CO)2(g) + SiCl4(g) + 3 H2(g) → Co2Si(s) + 2 CpH(g) + 4 CO(g) + 4 HCl(g)", "electronic energy, and free energy at 200, 300 and 400 °C with each gas at 1 bar, in eV": {"rev-vdW-DF2": [5.12, 2.04, 1.42, 0.81], "r²SCAN+rVV10": [5.45, 2.37, 1.75, 1.15], "optB88-vdW": [5.3, 2.22, 1.59, 0.99], "RPBE": [4.52, 1.44, 0.82, 0.21]}, "agreement": "The functionals agree on the sign at 300 °C, where they differ by up to 0.93 eV, or 67% of its mean size.", "by_other_methods": {"about": "Enthalpy at 298 K, partly from measurement. The gases and the solid's free atoms are in each method, in Gaussians, with rev-vdW-DF2's vibrations. The atoms condense by their elements' measured enthalpies of sublimation (CRC Handbook, 2000), and a compound forms from its elements in rev-vdW-DF2. It has no spin–orbit coupling, whose lowering of a heavy atom would put deposition further downhill. No rate or simulation uses it. Against the tabulated enthalpies of 12 reductions of gaseous halides and oxides by H₂, the mean absolute error was 0.46 eV (20% of the mean size) in ωB97M-V, 0.55 (23%) in ωB97M(2) and 0.35 (15%) in CCSD(T). So ωB97M-V missed our pass mark (0.5 eV and 15%). On the 26 reactions by which the slabs' methods were checked, the mean absolute error was 0.72 eV (21% of the mean size) in ωB97M-V, 0.85 (25%) in ωB97M(2) and 0.32 (9.4%) in CCSD(T). On the 3 that burn ligands, the mean absolute error was 1.68 eV (2.7% of the mean size) in ωB97M-V, 1.68 (2.7%) in ωB97M(2) and 0.32 (2.1%) in CCSD(T) (on the 1 that gave a value). No scored case had Rh or Ir. The double hybrid ωB97M(2) can break down on Ni and Co complexes: it gives 4.0 eV for Ni(CO)4 → Ni + 4 CO, over twice CCSD(T)'s 1.9. No scored case had Co.", "enthalpy_at_25_°C_eV": {"ωB97M-V": 1.45, "ωB97M(2)": 7.53}}}, "doses": [{"dose": "CoCp(CO)2", "sum": "2 CoCp(CO)2(g) → 2 Co(cyclo[CCHCHCHCH])* + 4 CO(g) + H2(g)", "steps": [{"step": "CoCp(CO)2(g) → CoCp(CO)2*", "times": "2", "rev-vdW-DF2": [-2.22, 0.0, 3.8, 3.7, 3.7], "r²SCAN+rVV10": [-2.5, 0.0, 3.8, 3.7, 3.7], "optB88-vdW": [-2.27, 0.0, 3.8, 3.7, 3.7], "RPBE": [-0.79, 0.0, 3.8, 3.7, 3.7]}, {"step": "CoCp(CO)2* → CoCp(CO)* + CO*", "times": "2", "rev-vdW-DF2": [-1.27, 0.24, 10.6, 10.9, 11.2], "r²SCAN+rVV10": [-1.41, 0.32, 9.7, 10.2, 10.6], "optB88-vdW": [-1.16, 0.36, 9.3, 9.9, 10.3], "RPBE": [-1.19, 0.53, 7.5, 8.4, 9.0], "bonds_at_the_saddle": "Co–C 2.40 Å", "log10_prefactor": 13.1}, {"step": "CoCp(CO)* → Co(Cp)* + CO*", "times": "2", "rev-vdW-DF2": [-0.64, 0.2, 10.7, 11.0, 11.3], "r²SCAN+rVV10": [-0.68, 0.31, 9.5, 10.0, 10.4], "optB88-vdW": [-0.66, 0.2, 10.6, 11.0, 11.3], "RPBE": [-0.76, 0.36, 8.9, 9.6, 10.1], "bonds_at_the_saddle": "Co–C 2.27 Å", "log10_prefactor": 12.8}, {"step": "Co(Cp)* → Co(cyclo[CCHCHCHCH])* + H*", "times": "2", "rev-vdW-DF2": [0.63, 0.87, 4.4, 5.8, 6.8], "r²SCAN+rVV10": [0.63, 0.87, 4.5, 5.9, 6.9], "optB88-vdW": [0.67, 0.96, 3.6, 5.1, 6.2], "RPBE": [0.76, 1.04, 2.7, 4.4, 5.6], "bonds_at_the_saddle": "C–H 1.75 Å", "log10_prefactor": 13.5}, {"step": "CO* → CO(g)", "times": "4", "rev-vdW-DF2": [2.08, 2.08, -5.6, -1.9, 0.6], "r²SCAN+rVV10": [2.26, 2.26, -7.5, -3.5, -0.7], "optB88-vdW": [2.04, 2.04, -5.2, -1.6, 0.9], "RPBE": [1.72, 1.72, -1.7, 1.3, 3.4], "log10_prefactor": 16.4}, {"step": "2 H* → H2*", "rev-vdW-DF2": [-0.21, 0.22, 11.6, 12.0, 12.3], "r²SCAN+rVV10": [-0.26, 0.16, 12.2, 12.5, 12.7], "optB88-vdW": [-0.2, 0.26, 11.1, 11.6, 11.9], "RPBE": [-0.21, 0.26, 11.1, 11.6, 11.9], "bonds_at_the_saddle": "H–H 1.97 Å", "log10_prefactor": 13.9}, {"step": "H2* → H2(g)", "rev-vdW-DF2": [0.66, 0.66, 8.5, 9.6, 10.3], "r²SCAN+rVV10": [0.83, 0.83, 6.6, 8.0, 9.0], "optB88-vdW": [0.59, 0.59, 9.2, 10.2, 10.8], "RPBE": [0.44, 0.44, 10.8, 11.5, 11.9], "log10_prefactor": 15.3}]}, {"dose": "SiCl4", "sum": "Co2Si(s) + SiCl4(g) → 2 CoSi(s) + 4 Cl*", "steps": [{"step": "SiCl4(g) → SiCl4*", "rev-vdW-DF2": [-0.63, 0.0, 4.8, 4.8, 4.7], "r²SCAN+rVV10": [-0.74, 0.0, 4.8, 4.8, 4.7], "optB88-vdW": [-0.71, 0.0, 4.8, 4.8, 4.7], "RPBE": [0.26, 0.26, -1.6, -0.9, -0.3]}, {"step": "SiCl4* → SiCl3* + Cl*", "rev-vdW-DF2": [-1.24, 0.52, 7.2, 8.1, 8.8], "r²SCAN+rVV10": [-1.22, 0.64, 5.9, 7.1, 7.9], "optB88-vdW": [-1.18, 0.57, 6.7, 7.7, 8.5], "RPBE": [-0.98, 0.82, 4.1, 5.6, 6.6], "bonds_at_the_saddle": "Si–Cl 2.10 Å", "log10_prefactor": 12.7}, {"step": "SiCl3* → SiCl2* + Cl*", "rev-vdW-DF2": [0.05, 0.12, 11.6, 11.9, 12.0], "r²SCAN+rVV10": [-0.08, 0.09, 11.9, 12.1, 12.2], "optB88-vdW": [0.19, 0.19, 11.1, 11.5, 11.9], "RPBE": [0.22, 0.22, 10.8, 11.3, 11.6], "bonds_at_the_saddle": "Cl–Si 2.69 Å", "log10_prefactor": 12.9}, {"step": "SiCl2* → SiCl* + Cl*", "rev-vdW-DF2": [-0.06, 0.23, 10.1, 10.5, 10.8], "r²SCAN+rVV10": [0.01, 0.23, 10.1, 10.5, 10.8], "optB88-vdW": [-0.06, 0.22, 10.2, 10.6, 10.9], "RPBE": [-0.01, 0.19, 10.5, 10.8, 11.1], "bonds_at_the_saddle": "Cl–Si 3.58 Å", "log10_prefactor": 12.5}, {"step": "SiCl* → Cl* + Si*", "rev-vdW-DF2": [0.03, 0.09, 11.6, 11.8, 11.9], "r²SCAN+rVV10": [-0.03, 0.1, 11.5, 11.7, 11.8], "optB88-vdW": [0.04, 0.09, 11.7, 11.8, 11.9], "RPBE": [-0.03, 0.09, 11.7, 11.8, 11.9], "bonds_at_the_saddle": "Si–Cl 3.07 Å", "log10_prefactor": 12.6}, {"step": "Co2Si(s) + Si* → 2 CoSi(s)", "reaction_energy_eV": {"rev-vdW-DF2": -0.94, "r²SCAN+rVV10": -0.9, "optB88-vdW": -0.84, "RPBE": -0.96}}]}, {"dose": "H2", "sum": "2 CoSi(s) + 2 Co(cyclo[CCHCHCHCH])* + 4 H2(g) + 4 Cl* → 2 Co2Si(s) + 2 CpH(g) + 4 HCl(g)", "steps": [{"step": "Co(cyclo[CCHCHCHCH])* → Co* + cyclo[CCHCHCHCH]*", "times": "2", "note": "Its lowest proposed path had no saddle. Any further barrier is the height of a pose on that path over the lowest one.", "rev-vdW-DF2": [1.32, 2.02, -6.6, -2.8, -0.1], "r²SCAN+rVV10": [1.53, 2.31, -9.6, -5.3, -2.3], "optB88-vdW": [1.29, 1.92, -5.5, -1.9, 0.6], "RPBE": [1.28, 1.76, -3.8, -0.5, 1.9], "log10_prefactor": 15.0}, {"step": "H2(g) → H2*", "times": "4", "rev-vdW-DF2": [-0.66, 0.0, 5.8, 5.7, 5.7], "r²SCAN+rVV10": [-0.83, 0.0, 5.8, 5.7, 5.7], "optB88-vdW": [-0.59, 0.0, 5.8, 5.7, 5.7], "RPBE": [-0.44, 0.0, 5.8, 5.7, 5.7]}, {"step": "H2* → 2 H*", "times": "4", "rev-vdW-DF2": [0.21, 0.43, 9.6, 10.2, 10.7], "r²SCAN+rVV10": [0.26, 0.42, 9.6, 10.3, 10.7], "optB88-vdW": [0.2, 0.46, 9.2, 9.9, 10.4], "RPBE": [0.21, 0.47, 9.1, 9.8, 10.4], "bonds_at_the_saddle": "H–H 1.97 Å", "log10_prefactor": 14.0}, {"step": "cyclo[CCHCHCHCH]* + H* → (Cp)*", "times": "2", "rev-vdW-DF2": [-0.32, 0.8, 5.6, 7.0, 8.0], "r²SCAN+rVV10": [-0.24, 0.79, 5.6, 7.0, 8.0], "optB88-vdW": [-0.4, 0.93, 4.2, 5.8, 7.0], "RPBE": [-0.44, 1.02, 3.2, 5.0, 6.3], "bonds_at_the_saddle": "C–H 1.81 Å", "log10_prefactor": 14.0}, {"step": "(Cp)* + H* → CpH*", "times": "2", "rev-vdW-DF2": [-0.14, 0.53, 7.3, 8.3, 9.0], "r²SCAN+rVV10": [-0.14, 0.51, 7.5, 8.5, 9.2], "optB88-vdW": [-0.1, 0.58, 6.8, 7.9, 8.7], "RPBE": [-0.08, 0.54, 7.3, 8.3, 9.0], "bonds_at_the_saddle": "C–H 1.67 Å", "log10_prefactor": 13.0}, {"step": "CpH* → CpH(g)", "times": "2", "rev-vdW-DF2": [1.57, 1.57, 2.5, 5.3, 7.2], "r²SCAN+rVV10": [1.76, 1.76, 0.5, 3.6, 5.7], "optB88-vdW": [1.49, 1.49, 3.4, 6.0, 7.8], "RPBE": [0.34, 0.34, 13.0, 13.1, 13.1], "log10_prefactor": 19.1}, {"step": "Cl* + H* → HCl*", "times": "4", "rev-vdW-DF2": [0.93, 1.02, 3.5, 5.3, 6.6], "r²SCAN+rVV10": [0.99, 1.09, 2.8, 4.8, 6.1], "optB88-vdW": [0.93, 1.06, 3.1, 5.0, 6.3], "RPBE": [0.89, 1.0, 3.7, 5.5, 6.8], "bonds_at_the_saddle": "Cl–H 1.53 Å", "log10_prefactor": 14.3}, {"step": "HCl* → HCl(g)", "times": "4", "rev-vdW-DF2": [0.47, 0.47, 10.0, 10.7, 11.2], "r²SCAN+rVV10": [0.57, 0.57, 8.9, 9.8, 10.4], "optB88-vdW": [0.47, 0.47, 10.0, 10.7, 11.2], "RPBE": [0.04, 0.04, 13.0, 13.1, 13.1], "log10_prefactor": 14.8}, {"step": "Co* → Co(s)", "times": "2", "note": "r²SCAN+rVV10's energy is left out, since the adatom's borrowed change with spin wouldn't cancel against the solid's own. That functional's simulation still uses it.", "reaction_energy_eV": {"rev-vdW-DF2": -1.12, "optB88-vdW": -1.08, "RPBE": -0.96}}, {"step": "2 CoSi(s) → Co2Si(s) + Si*", "times": "2", "reaction_energy_eV": {"rev-vdW-DF2": 0.94, "r²SCAN+rVV10": 0.9, "optB88-vdW": 0.84, "RPBE": 0.96}}, {"step": "Co(s) + Si* → CoSi(s)", "times": "2", "reaction_energy_eV": {"rev-vdW-DF2": -1.09, "r²SCAN+rVV10": -0.94, "optB88-vdW": -1.0, "RPBE": -1.05}}]}]}, "competing_reactions": {"fastest_steps_of_each_reactant_and_ligand": {"CoCp(CO)2*": [{"step": "CoCp(CO)2* → Co(cyclo[CCHCHCHCH])(CO)2* + H*", "rev-vdW-DF2": [-0.24, 0.12, 12.7, 12.7, 12.7], "r²SCAN+rVV10": [-0.3, 0.07, 13.0, 13.1, 13.0], "optB88-vdW": [-0.17, 0.24, 11.4, 11.6, 11.8], "RPBE": [-0.13, 0.34, 10.4, 10.8, 11.1], "bonds_at_the_saddle": "C–H 1.51 Å", "log10_prefactor": 13.7}, {"step": "CoCp(CO)2* → CoCp(CO)* + CO*", "values": "as above"}, {"step": "CoCp(CO)2* → Co(CO)2* + (Cp)*", "note": "Its lowest proposed path only rose, with no saddle, so the barrier is a lower bound for that path.", "rev-vdW-DF2": [-0.47, 0.7, 6.1, 7.2, 8.1], "r²SCAN+rVV10": [-0.35, 0.83, 4.7, 6.1, 7.1], "optB88-vdW": [-0.43, 0.66, 6.5, 7.5, 8.3], "RPBE": [-0.38, 0.86, 4.4, 5.9, 6.9], "log10_prefactor": 13.4}, {"step": "CoCp(CO)2* → CoCp(CO)2(g)", "rev-vdW-DF2": [2.22, 2.22, -4.8, -0.8, 2.0], "r²SCAN+rVV10": [2.5, 2.5, -7.7, -3.2, -0.1], "optB88-vdW": [2.27, 2.27, -5.3, -1.2, 1.6], "RPBE": [0.79, 0.79, 10.5, 11.8, 12.7], "log10_prefactor": 18.7}], "SiCl4*": [{"step": "SiCl4* → SiCl4(g)", "rev-vdW-DF2": [0.63, 0.63, 9.9, 10.9, 11.5], "r²SCAN+rVV10": [0.74, 0.74, 8.7, 9.9, 10.7], "optB88-vdW": [0.71, 0.71, 9.0, 10.2, 10.9], "RPBE": [-0.26, 0.0, 13.0, 13.1, 13.1], "log10_prefactor": 16.4}, {"step": "SiCl4* → SiCl3* + Cl*", "values": "as above"}], "H2*": [{"step": "H2* → 2 H*", "values": "as above"}, {"step": "H2* → H2(g)", "values": "as above"}], "(Cp)*": [{"step": "(Cp)* → cyclo[CCHCHCHCH]* + H*", "rev-vdW-DF2": [0.32, 1.12, 2.5, 4.3, 5.6], "r²SCAN+rVV10": [0.24, 1.03, 3.4, 5.1, 6.2], "optB88-vdW": [0.4, 1.32, 0.3, 2.5, 4.0], "RPBE": [0.44, 1.47, -1.2, 1.2, 3.0], "bonds_at_the_saddle": "C–H 1.81 Å", "log10_prefactor": 14.1}, {"step": "(Cp)* → CHCHCHCHCH*", "rev-vdW-DF2": [0.24, 1.07, 2.2, 4.1, 5.4], "r²SCAN+rVV10": [0.14, 1.08, 2.1, 4.0, 5.4], "optB88-vdW": [0.25, 1.09, 2.0, 3.9, 5.3], "RPBE": [0.38, 1.15, 1.4, 3.4, 4.8], "bonds_at_the_saddle": "C–C 2.30 Å", "log10_prefactor": 13.5}], "CO*": [{"step": "CO* → CO(g)", "values": "as above"}, {"step": "CO* → C* + O*", "rev-vdW-DF2": [1.45, 2.74, -16.5, -11.6, -8.1], "r²SCAN+rVV10": [1.52, 2.84, -17.6, -12.5, -8.9], "optB88-vdW": [1.36, 2.79, -17.1, -12.0, -8.5], "RPBE": [2.04, 3.03, -19.7, -14.2, -10.3], "bonds_at_the_saddle": "C–O 1.86 Å", "log10_prefactor": 12.5}]}, "the_precursor_alone": {"about": "One dose and purge of the precursor on the clean face at 400 °C, in rev-vdW-DF2's simulation.", "gases_given_off_less_taken_up_per_nm2": {"CO(g)": 8.4, "CoCp(CO)2(g)": -4.2, "H2(g)": 3.5, "C2H2(g)": 2.4}, "left_on_each_nm2": {"CHCHC*": 3.2, "C2*": 1.1, "cyclo[CCCHCHCH]*": 0.4, "CHCHCCCH*": 0.35, "CHCHCHC*": 0.14}, "one_of_its_routes": "CoSi(s) + CoCp(CO)2(g) → Co2Si(s) + C2H2(g) + CHCHC* + 2 CO(g) + 1/2 H2(g)", "steps": [{"step": "CoCp(CO)2(g) → CoCp(CO)2*", "values": "as above"}, {"step": "CoCp(CO)2* → CoCp(CO)* + CO*", "values": "as above"}, {"step": "CoCp(CO)* → Co(Cp)* + CO*", "values": "as above"}, {"step": "Co(Cp)* → Co(cyclo[CCHCHCHCH])* + H*", "values": "as above"}, {"step": "Co(cyclo[CCHCHCHCH])* → Co* + cyclo[CCHCHCHCH]*", "values": "as above"}, {"step": "cyclo[CCHCHCHCH]* → cyclo[CCCHCHCH]* + H*", "rev-vdW-DF2": [0.58, 0.73, 7.0, 8.0, 8.8], "r²SCAN+rVV10": [0.56, 0.69, 7.5, 8.4, 9.1], "optB88-vdW": [0.7, 0.89, 5.3, 6.6, 7.6], "RPBE": [0.79, 1.02, 3.9, 5.5, 6.6], "bonds_at_the_saddle": "C–H 1.80 Å", "log10_prefactor": 14.5}, {"step": "cyclo[CCCHCHCH]* → CHCHCCCH*", "rev-vdW-DF2": [0.08, 1.25, 0.6, 2.8, 4.4], "r²SCAN+rVV10": [0.0, 1.3, 0.1, 2.4, 4.0], "optB88-vdW": [0.1, 1.31, 0.0, 2.4, 4.0], "RPBE": [0.04, 1.34, -0.3, 2.1, 3.8], "bonds_at_the_saddle": "C–C 2.25 Å", "log10_prefactor": 13.9}, {"step": "CHCHCCCH* → CHCHC* + CHC*", "rev-vdW-DF2": [0.75, 1.19, 1.1, 3.3, 4.8], "r²SCAN+rVV10": [0.73, 1.21, 0.9, 3.1, 4.7], "optB88-vdW": [0.63, 1.11, 2.0, 4.0, 5.4], "RPBE": [0.61, 1.19, 1.1, 3.3, 4.8], "bonds_at_the_saddle": "C–C 2.17 Å", "log10_prefactor": 13.8}, {"step": "CHC* + H* → C2H2*", "rev-vdW-DF2": [-0.6, 0.18, 10.6, 10.9, 11.1], "r²SCAN+rVV10": [-0.57, 0.17, 10.8, 11.1, 11.3], "optB88-vdW": [-0.53, 0.3, 9.3, 9.9, 10.3], "RPBE": [-0.45, 0.52, 7.1, 8.0, 8.7], "bonds_at_the_saddle": "C–H 1.78 Å", "log10_prefactor": 12.5}, {"step": "C2H2* → C2H2(g)", "rev-vdW-DF2": [2.07, 2.07, -4.1, -0.4, 2.2], "r²SCAN+rVV10": [2.26, 2.26, -6.2, -2.1, 0.7], "optB88-vdW": [1.93, 1.93, -2.7, 0.8, 3.2], "RPBE": [1.34, 1.34, 3.7, 6.0, 7.7], "log10_prefactor": 17.8}, {"step": "CO* → CO(g)", "times": "2", "values": "as above"}, {"step": "2 H* → H2*", "times": "1/2", "values": "as above"}, {"step": "H2* → H2(g)", "times": "1/2", "values": "as above"}, {"step": "Co* → Co(s)", "values": "as above"}, {"step": "2 CoSi(s) → Co2Si(s) + Si*", "values": "as above"}, {"step": "Co(s) + Si* → CoSi(s)", "values": "as above"}]}, "by_thermodynamics": {"about": "Each reactant's most favourable overall reaction by itself or with the film, whatever its rate, among the calculated solids and this network's gases, by rev-vdW-DF2's free energy at 300 °C.", "CoCp(CO)2": {"reaction": "3 CoSi(s) + CoCp(CO)2(g) → 2 Co2Si(s) + SiO2(s) + 23/4 C(s) + 5/4 CH4(g)", "electronic energy, and free energy at 200, 300 and 400 °C with each gas at 1 bar, in eV": {"rev-vdW-DF2": [-7.04, -6.59, -6.5, -6.4], "r²SCAN+rVV10": [-7.79, -7.34, -7.25, -7.15], "optB88-vdW": [-7.5, -7.05, -6.96, -6.86], "RPBE": [-5.27, -4.82, -4.73, -4.63]}, "agreement": "The functionals agree on the sign at 300 °C, where they differ by up to 2.52 eV, or 40% of its mean size."}, "SiCl4": "none", "H2": "none"}, "decomposition_in_the_gas": {"method": "Single points in Gaussian bases in our DFT code, on PBE0-D3(BJ) structures, for the single steps that a search with the learned potential OrbMol-v2 found likeliest. Saddles have transition-state theory's rates, and bonds that break without one a ceiling, from rejoining at every collision. The rates are for 10 Pa of the vapour in 100 Pa of N2, and are forward ones alone, so less is lost where the products rejoin. Surfaces, chains and routes of several steps aren't counted, and can be far faster. Against 5 measured rates of silanes' and aluminium alkyls' eliminations at high pressure, the rates were off by a mean factor of 18.1 in ωB97M-V, 19.8 in PBE0-D3(BJ) and 86.0 in r²SCAN-D4. As free-energy barriers, in ωB97M-V, 8 differences between them of over 0.2 eV (0.68 on average) were 29% off, and 100% had the right sign. So ωB97M-V missed our pass mark (tenfold, with differences under 50% off and 85% right in sign). No transition metal's rate was checked, nor the slowing at low pressure. These rates aren't in the simulation.", "CoCp(CO)2": {"fastest_at_400_°C": "CoCp(CO)2 → CoCp(CO) + CO", "doubts": ["Some of these results are doubtful; see the notes after them."], "log10 of a ceiling on the calculated channels' forward rate per second at 200, 300 and 400 °C": {"ωB97M-V": [4.1, 5.4, 6.0], "PBE0-D3(BJ)": [2.8, 4.5, 5.5], "r²SCAN-D4": [-2.6, 1.0, 3.4], "ωB97M(2)": [-14.5, -8.8, -4.8], "CCSD(T)": [-1.1, 2.2, 4.2]}, "notes_on_the_results": {"doubts": ["The fastest channel, CoCp(CO)2 → CoCp(CO) + CO, needs a change of spin, so its real rate may be lower by many powers of ten.", "ωB97M-V's energy of CoCp(CO)2 → CoCp(CO) + CO is 66 kJ/mol below CCSD(T)'s 187 (both electronic), so the main value is unsure.", "The energy of CoCp(CO)2 → CoCp(CO) + CO by ωB97M(2) lies 108 kJ/mol outside the other functionals' 121 to 201 (all electronic). Either side may be wrong."]}}, "SiCl4": {"fastest_at_400_°C": "SiCl4 → SiCl3 + Cl", "log10 of a ceiling on the calculated channels' forward rate per second at 200, 300 and 400 °C": {"ωB97M-V": [-33.7, -25.2, -19.3], "PBE0-D3(BJ)": [-31.8, -23.6, -18.0], "r²SCAN-D4": [-31.6, -23.5, -17.9], "ωB97M(2)": [-33.3, -24.9, -19.1], "CCSD(T)": [-32.7, -24.4, -18.6]}}, "H2": {"fastest_at_400_°C": "H2 → 2 H", "log10 of a ceiling on the calculated channels' forward rate per second at 200, 300 and 400 °C": {"ωB97M-V": [-39.8, -31.6, -25.8], "PBE0-D3(BJ)": [-38.0, -30.1, -24.5], "r²SCAN-D4": [-39.4, -31.3, -25.6], "ωB97M(2)": [-39.8, -31.6, -25.8], "CCSD(T)": [-40.2, -31.9, -26.1]}}}}, "simulated_growth": {"about": "Simulated every 25 °C. Growth is the metal's atoms a nm² in the last cycle, and counts from 0.15. It's unlimited, as in chemical vapour deposition, if it's over 30 or if a dose of the precursor by itself still deposits over a quarter as much after 200 to 1,900 s of it, on the shared steps, which lack any traps or routes that this cycle's add. That deposit may then still be changing, by tenfold or more. What one reactant deposits otherwise is named at about that share, and etching is a net loss of the metal. Such rates assume an endless supply of gas. Self-limited growth needn't be saturated, since the cycle may clear the residues that stop a reactant by itself. A window is where growth is self-limited, the metal's share of the deposit is within 9 at.% of the film's, the precursor doesn't go on depositing with its residues, and no foreign solid is named. One is named only if it's favoured at the end of every dose (in unlimited growth, of the precursor's), among the elements and the incomplete set of compounds, nearly all binary, that were calculated. The face also has to hold over one atom a nm² of each of its foreign elements, even if only in whole ligands, so a solid may be favoured within a window too. Of several, the one that gains most for each of its atoms is named, though another may be more stable. Where the cycles swing, and no solid passes that test in all of them, one that passes it in over half of them is named. Wherever growth passed those tests as self-limited, up to five cycles were also run with the precursor's dose 100 times as long, and likewise with that of any co-reactant with Al or Zn. The precursor's part of a deposit is its metal, and that co-reactant's is all the rest. Unless that part was then under 4.5 atoms a nm², or under 7.5 times the usual growth, whole runs followed with the dose 10 and 100 times as long, and one that swings gives its mean. A rise from one length to the next is steep if each usual dose's length adds over 0.15 atoms a nm², and over a quarter of the usual growth. Growth doesn't count as self-limited where that part passes 45 atoms a nm² (80 for the precursor on a metal, with a co-reactant of Si or B, or with one of Al or Zn where the precursor alone deposits under 0.15) with or after a steep rise, even if it then levels off. Where the hundredfold dose gave under 45, but over 13.5 and over 22.5 times the usual growth, a dose 1,000 times as long was run too, which counts only if its own rise is steep. All those runs start from the clean face, which a longer dose can poison sooner, so a rise can be missed. The amounts are given up to 400 °C, and not for the further runs. All four functionals put every checked deposition from a halide, a carbonyl or RuO4 too far uphill, by about half of its enthalpy's mean size, so a lack of growth, or etching, may be false even where they agree.", "doubt": "At 425 °C in r²SCAN+rVV10 the deposit's ratio of Si to Co is over an eighth off 1, so some or all of it is another silicide or the metal, though it counts as CoSi. Any metal from the precursor by itself grows at this compound face's rates, though it would soon cover the face, so such growth may be false. The precursor's carbon has no sink in the model's main runs, so any that stays shuts the face, and limits the growth by assumption. A lack of deposition by the precursor alone, or a window's upper end, is therefore no sign that it's stable. In the other limit, if its carbon can also become graphite with no barrier, which may be too easy, the precursor alone first goes on depositing at 425 °C in rev-vdW-DF2. Only bare C atoms and chains become graphite, so any other fragments can jam the face, and delay that by over 100 K.", "rev-vdW-DF2": {"outcomes": {"50 °C": "no growth of CoSi, with solid SiO2 favoured", "75 to 275 °C": "no growth of CoSi", "300 °C": "self-limited growth, with solid SiC favoured", "325 °C": "self-limited growth, with solid C favoured", "350 to 650 °C": "self-limited growth, off the film's composition"}, "°C": [100, 150, 200, 250, 300, 350, 400], "Co in a cycle": [0, 0, 0, 0, 0.24, 2.7, 4.2], "Si in a cycle": [0, 0.017, 0, 0.0056, 0.26, 1.7, 1.8], "Co from the precursor alone, with no sink for its carbon": [0, 0, 0, 0, 0.023, 0, 0], "Co from the precursor alone, if its residues can form solids, and its carbon graphite, with no barrier": [0, 0, 0, 0, 0.025, 0, 0.0055], "still_changing_in_the_last_cycle": "125 to 175 °C", "C left in broken ligands by its first dose": [12, 9.6, 15, 18, 18, 17, 16], "at_275_°C_where_the_cycles_give_no_growth": {"most_limiting_step": "Co(cyclo[CCHCHCHCH])* → Co* + cyclo[CCHCHCHCH]*, in the dose and purge of SiCl4. Its barrier on the bare face is 2.02 eV. Made ten times faster both ways, it raises the growth a few cycles later from 0.037 to 0.26, the most of 28 tried that pile up no residue. Over the last 20 of 200 more cycles the mean growth is 0.26 with that haste, and 0.037 without. It makes a bare adatom, which real growth may not need."}}, "r²SCAN+rVV10": {"°C": [100, 150, 200, 250, 300, 350, 400], "Co in a cycle": [0, 0, 0, 0, 0], "Si in a cycle": [0, 0.018, 0, 0, 0], "Co from the precursor alone, with no sink for its carbon": [0, 0, 0, 0, 0, 0, 0.021], "Co from the precursor alone, if its residues can form solids, and its carbon graphite, with no barrier": [0, 0, 0, 0, 0, 0, 0.022], "still_changing_in_the_last_cycle": "175 °C", "where_the_layer_swings_from_cycle_to_cycle_so_that_the_last_ones'_mean_is_given": "400 °C", "C left in broken ligands by its first dose": [9.1, 12, 12, 14, 17, 17, 17], "at_350_°C_where_the_cycles_give_no_growth": {"most_limiting_step": "Co(cyclo[CCHCHCHCH])* → Co* + cyclo[CCHCHCHCH]*, in the dose and purge of SiCl4. Its barrier on the bare face is 2.31 eV. Made ten times faster both ways, it raises the growth a few cycles later from 0.045 to 0.36, the most of 27 tried that pile up no residue. Over the last 20 of 200 more cycles the mean growth is 0.36 with that haste, and 0.045 without. It makes a bare adatom, which real growth may not need."}}, "optB88-vdW": {"outcomes": {"50 to 75 °C": "no growth of CoSi", "100 to 125 °C": "no growth of CoSi, with solid C favoured", "150 °C": "no growth of CoSi", "175 to 225 °C": "no growth of CoSi, with solid C favoured", "250 °C": "no growth of CoSi", "275 °C": "self-limited growth, with solid SiC favoured; a dose converts or removes nearly all of the main solid within reach, so the amounts may depend on that assumed depth", "300 °C": "self-limited growth, with solid SiC favoured", "325 to 475 °C": "self-limited growth, off the film's composition", "500 to 650 °C": "self-limited growth, off the film's composition; the precursor by itself deposits more if its residues can form Co3C (which is unstable to its elements at 300 °C, and so stands for an impure film)"}, "°C": [100, 150, 200, 250, 300, 350, 400], "Co in a cycle": [0, 0, 0, 0.027, 1.0, 3.9, 4.6], "Si in a cycle": [0, 0, 0.0086, 0.052, 1.0, 1.8, 1.9], "Co from the precursor alone, with no sink for its carbon": [0, 0, 0, 0, 0.0051, 0, 0], "Co from the precursor alone, if its residues can form solids, and its carbon graphite, with no barrier": [0, 0, 0, 0, 0.0084, 0, 5.1], "C left in broken ligands by its first dose": [11, 7.9, 14, 17, 17, 16, 16], "at_250_°C_where_the_cycles_give_no_growth": {"left_on_each_nm2": {"Si*": 12, "Co(cyclo[CCHCHCHCH])*": 3.1, "Co(Cp)*": 0.27}}}, "RPBE": {"outcomes": {"50 to 225 °C": "no growth of CoSi", "250 to 275 °C": "self-limited growth, off the film's composition", "300 to 375 °C": "self-limited growth, off the film's composition, with solid C favoured", "400 to 650 °C": "self-limited growth, off the film's composition"}, "°C": [100, 150, 200, 250, 300, 350, 400], "Co in a cycle": [0.0093, 0.06, 0.0085, 0.16, 0.52, 1.2, 3.1], "Si in a cycle": [0, 0, 0, 0, 0, 0, 0], "Co from the precursor alone, with no sink for its carbon": [0.0062, 0, 0, 0.0054, 0.0059, 0.0053, 0.01], "Co from the precursor alone, if its residues can form solids, and its carbon graphite, with no barrier": [0.0062, 0, 0.0094, 0.024, 0, 2.9, 16], "still_changing_in_the_last_cycle": "150 °C", "earlier_cycles_that_did_grow_where_the_last_doesn't,_if_ten_or_more": {"150 °C": 56, "175 °C": 17}, "C left in broken ligands by its first dose": [7.3, 6.8, 11, 12, 10], "at_225_°C_where_the_cycles_give_no_growth": {"left_on_each_nm2": {"Co(Cp)*": 1.5, "Co(cyclo[CCHCHCHCH])*": 1.0}, "most_limiting_step": "2 H* → H2*, in the dose and purge of CoCp(CO)2. Its barrier on the bare face is 0.26 eV. Made ten times faster both ways, it raises the growth a few cycles later from 0.043 to 0.12, the most of 25 tried that pile up no residue. Over the last 20 of 200 more cycles the mean growth is 0.11 with that haste, and 0.042 without."}}, "rev-vdW-DF2, if every adsorbate crowds every other": {"50 °C": "no growth of CoSi, with solid SiO2 favoured", "75 to 300 °C": "no growth of CoSi, with solid C favoured", "325 to 350 °C": "self-limited growth, off the film's composition, with solid C favoured", "375 to 475 °C": "self-limited growth, off the film's composition", "500 to 525 °C": "self-limited growth, off the film's composition; the precursor by itself deposits more if its residues can form Co3C (which is unstable to its elements at 300 °C, and so stands for an impure film)", "550 to 575 °C": "growth, off the film's composition; the deposit rises steeply with a longer dose of CoCp(CO)2, to several layers; the precursor by itself deposits more if its residues can form Co3C (which is unstable to its elements at 300 °C, and so stands for an impure film)", "600 to 650 °C": "unlimited growth, off the film's composition, with solid C favoured; the precursor by itself deposits more if its residues can form Co3C (which is unstable to its elements at 300 °C, and so stands for an impure film)"}, "rev-vdW-DF2, if a metal atom can join or leave the film with one halogen, as at a kink": {"50 °C": "no growth of CoSi, with solid SiO2 favoured", "75 to 275 °C": "no growth of CoSi", "300 °C": "self-limited growth, with solid SiC favoured", "325 °C": "self-limited growth, with solid C favoured", "350 to 650 °C": "self-limited growth, off the film's composition"}}, "one_simulated_cycle": {"about": "Cycle 54 of rev-vdW-DF2's simulation at 350 °C, on each nm². Only the largest amounts are given.", "doses": [{"dose": "CoCp(CO)2", "gases_given_off_less_taken_up": {"CO(g)": 5.4, "CoCp(CO)2(g)": -2.7, "H2(g)": 1.6, "C2H2(g)": 1.0}, "left_after_its_purge": {"Co(cyclo[CCHCHCHCH])*": 2.0, "CHCHC*": 1.1, "cyclo[CCCHCHCH]*": 0.28, "C2*": 0.25, "CHCHCCCH*": 0.23, "CHCHCHC*": 0.074}, "change_in_solids": {"CoSi(s)": -1.5, "Co2Si(s)": 1.5}}, {"dose": "SiCl4", "gases_given_off_less_taken_up": {"SiCl4(g)": -1.7, "HCl(g)": 1.3, "C2H2(g)": 0.17, "H2(g)": 0.057}, "left_after_its_purge": {"Cl*": 4.0, "CHCHC*": 1.9, "Co(cyclo[CCHCHCHCH])*": 1.0, "C2*": 0.84, "CoCl2*": 0.83, "cyclo[CCCHCHCH]*": 0.42}, "change_in_solids": {"CoSi(s)": 3.3, "Co2Si(s)": -1.6}}, {"dose": "H2", "gases_given_off_less_taken_up": {"H2(g)": -7.7, "HCl(g)": 5.6, "CpH(g)": 1.9, "CH4(g)": 0.78, "C2H4(g)": 0.36, "CH3CH2CH3(g)": 0.042, "cyclo[CH2CH2CH2CHCH](g)": 0.011}, "left_after_its_purge": {"Co(cyclo[CCHCHCHCH])*": 0.81, "C2*": 0.25, "CHCHCHC*": 0.072, "CHCHC*": 0.071}, "change_in_solids": {"CoSi(s)": -1.0, "Co2Si(s)": 1.0}}]}, "simulated_window_up_to_400_°C": {"rev-vdW-DF2": "none", "optB88-vdW": "none", "RPBE": "none", "rev-vdW-DF2, if every adsorbate crowds every other": "none", "rev-vdW-DF2, if a metal atom can join or leave the film with one halogen, as at a kink": "none", "self-limited growth, without the window's other conditions": {"rev-vdW-DF2": "300 to 400 °C", "optB88-vdW": "275 to 400 °C", "RPBE": "250 to 400 °C"}}}